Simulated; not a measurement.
{"formula": "SrTiPd2", "space_group": "P4/mmm", "property": "orbital make-up of the electronic states", "method": {"name": "r²SCAN, with Löwdin's projections of the states", "program": "our DFT code", "known_error": "In our tests on 61 crystals, our DFT code and VASP agreed within 0.05 eV on a centre and 1 point on a share nine times in ten, but another choice of orbitals often changes a share by 10 to 60% of itself, and typically moves a centre by 0.1 eV, or by 0.3 for an early metal's d and 0.7 for a metal's p."}, "notes": ["Our DFT code projects the states on free atoms' orbitals, made orthogonal by Löwdin's method, and our own script averages over energy, so counts and shares are approximate.", "A shell's centre is the mean energy of the middle 80% of its filled states, over all its element's atoms, and its marks are the means around their 10% and 90% points. Its count includes its share of the bonds, so a formally empty shell has one too.", "Energies are from the Fermi level, and states are counted down to −12 eV, or −17 for Ti 3d. A shell may have gaps between its marks, so its centre is a mean and needn't be a level. Weight in a distant band can pull a mark far out, and the centre too.", "Densities of states are of both spins, and are converged to about 5%, except beside narrow peaks and in dips. Those at the Fermi level are averaged over about 0.1 eV, so beside a steep edge they take in its tail.", "The rest of the states lies in shells that aren't named, such as most elements' outer s, or in no orbital, as between the atoms. Most metals' empty p shells aren't projected on, so their neighbours' counts and shares take in part of that weight.", "The empty d shell of Sr is projected on for the shares, and not for the counts.", "The d shell of Sr is wide enough to take in part of the neighbours' states, so its weight at the Fermi level can be too high."], "values": {"filled_shells": {"Ti 3d": {"electrons_per_atom": 2.8, "centre_eV": -2.14, "lower_mark_eV": -4.4, "upper_mark_eV": -0.2}, "Pd 4d": {"electrons_per_atom": 9.4, "centre_eV": -3.38, "lower_mark_eV": -4.4, "upper_mark_eV": -2.2}}, "states_at_the_fermi_level_per_eV_per_atom": 0.72, "mean_states_per_eV_per_atom_in_ranges_from_the_fermi_level": {"−1.5 to 0 eV": 0.58, "−0.3 to 0 eV": 0.84, "0 to 0.3 eV": 0.54, "0 to 1.5 eV": 1.09}, "shares_at_the_fermi_level_percent": {"Ti 3d": 52, "Sr 4d": 18, "Pd 4d": 12, "the rest": 18}, "states_at_the_fermi_level_per_eV_per_atom_of_its_element": {"Sr 4d": 0.5, "Ti 3d": 1.49, "Pd 4d": 0.18}}, "structure": {"cell": {"a": 3.287, "c": 7.412}, "sites": [["Sr", "1a", 0, 0, 0], ["Ti", "1b", 0, 0, 0.5], ["Pd", "2h", 0.5, 0.5, 0.3139]], "relaxed_in": "r²SCAN", "starting_structure": "a calculated one from the Alexandria database"}, "ground_state": {"method": "r²SCAN", "program": "our DFT code", "energy_above_hull_meV_per_atom": 100, "magnetic_order": "none"}, "notes_on_the_results": {"notes": ["Within 1.5 eV of the Fermi level the density of states, per eV and atom and averaged over about 0.1 eV, is highest (1.78) at +0.90 eV. Within 1.5 eV of the Fermi level it is lowest (0.36) at −0.65 eV."]}, "run_times": {"this_property": ["Our DFT code, r²SCAN single point with density of states, 2 runs (4 atoms, 605 k-points, 3,600-point k-mesh for the density of states): 27 to 28 s each on 4 vCPUs (Intel Xeon).", "Of these, the runs added for the analysis of the shells (methods run: r²SCAN) used 1.9 vCPU-minutes.", "Of these, the runs added for the analysis of the Fermi level (methods run: r²SCAN) used 1.8 vCPU-minutes.", "A calculation may also rest on runs that weren't added for it."]}}